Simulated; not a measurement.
{"formula": "TaMo7", "space_group": "Cmmm", "property": "electric field gradients and quadrupole couplings", "method": {"name": "r²SCAN", "program": "dft", "known_error": "In our tests on 74 crystals, 83 quadrupole couplings of various elements lay typically 10% from the measured ones, and within 25% four times in five, though small ones can be far off."}, "notes": ["Spin–orbit coupling is left out, which can move the gradients at and beside Ta. In our tests it moved some heavy elements' by next to nothing, and Bi's in Bi₂Se₃ by over half."], "caution": "Some of these results are doubtful; see the notes after them.", "structure": {"cell": {"a": 6.337, "b": 8.956, "c": 4.479}, "sites": [["Ta", "2a", 0, 0, 0], ["Mo", "2b", 0.5, 0, 0], ["Mo", "4e", 0.25, 0.25, 0], ["Mo", "4h", 0.2529, 0, 0.5], ["Mo", "4j", 0, 0.249, 0.5]], "relaxed_in": "r²SCAN", "starting_structure": "a calculated one from the Alexandria database"}, "values": {"sites": null}, "ground_state": {"method": "r²SCAN", "program": "dft", "energy_above_hull_meV_per_atom": 7, "magnetic_order": "none"}, "notes_on_the_results": {"notes": ["The gradients are for atoms at rest. Vzz is the tensor's principal value of largest size, in 10²¹ V/m², and η its asymmetry. C_Q is the size of eQVzz/h, for ⁹⁵Mo, which has spin 5/2 and Q = −22 mb (Stone, IAEA, INDC(NDS)-0833, 2021). A site's number counts its element's sites in the structure's order. None is given as a value, since a gradient at Mo didn't settle.", "At Mo1, Vzz = −2.04 along a and η = 0.03, so ⁹⁵Mo has C_Q = 1.09 MHz and its highest NQR line at 0.326 MHz.", "At Mo2, Vzz = +0.70 towards a neighbouring Ta and η = 0.05, so ⁹⁵Mo has C_Q = 0.372 MHz and its highest NQR line at 0.112 MHz. A coarser mesh of k-points changes it by 18%.", "The gradient at Mo3 didn't settle, since its Vzz of about −0.24 changes by 0.08 on a coarser mesh of k-points.", "At Mo4, Vzz = +0.89 along a and η = 0.03, so ⁹⁵Mo has C_Q = 0.471 MHz and its highest NQR line at 0.141 MHz. A coarser mesh of k-points changes it by 10%.", "By Löwdin's projections, Mo1's d orbitals hold 5.21 electrons, and dxy + dx²−y² − (dxz + dyz)/2 − dz² is 0.00, with z along the axis of Vzz; Mo2's d orbitals hold 5.27 electrons, and dxy + dx²−y² − (dxz + dyz)/2 − dz² is −0.10, with z along the axis of Vzz; Mo4's d orbitals hold 5.21 electrons, and dxy + dx²−y² − (dxz + dyz)/2 − dz² is 0.00, with z along the axis of Vzz. These counts move charge from anions to cations, so they compare only between sites with like neighbours, and to about 0.03 electron. A positive imbalance makes Vzz more positive, but uneven p orbitals, which aren't counted, often outweigh it.", "Vzz at other sites: Ta +0.46. Vzz at Ta is unsure, since it changes much with the k-points.", "At another element's site that isn't called unsure, a coarser mesh of k-points may change the gradient by up to a quarter, or by 0.04 × 10²¹ V/m² where it is small."]}, "run_times": {"this_property": ["r²SCAN single point with electric field gradients, 2 runs (8 atoms): 19 s (1,400 k-points) and 20 s (3,042 k-points) on 16 vCPUs (Intel Xeon).", "r²SCAN single point (8 atoms, 672 k-points): 43 s on 4 vCPUs (Intel Xeon).", "Together these used 13 vCPU-minutes."]}}